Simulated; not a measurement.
{"fragment": "Mo(CH3NCH2)(N(CH3)2)3", "formula": "MoC8H23N4", "face": "Mo₅Si₃(110)", "about": "Part of a network of reactions for the thermal atomic layer deposition of Mo5Si3 on itself. The slab was cut from the crystal at rev-vdW-DF2's lattice (a = 9.661, c = 4.905 Å), and is 6.8 Å thick, with its lowest 39% of atoms held and Si outermost. In rev-vdW-DF2 it had the lowest surface energy of 18 endings of 3 low-index faces that aren't polar, each in its smallest cell, at chemical potentials midway between those of the film's equilibria with its two neighbouring solids. In rev-vdW-DF2's tests of this slab with Cl, CO and an adatom, a finer k-mesh than the energies' moved an energy of adsorption by up to 0.01 eV (0.7%), a wider cell (where the site was the same) by 0.010 eV (0.5%), and more held layers by 0.11 eV (5.8%), where the percentages are of those energies' mean size.", "method": "Plane-wave PAW DFT. rev-vdW-DF2 made the structures and vibrations, from starts that learned potentials proposed, and r²SCAN+rVV10, optB88-vdW and RPBE are single points on those structures. optB88-vdW is close kin to rev-vdW-DF2, so their agreement shows little, and RPBE has no dispersion, so it binds large fragments too weakly. A star marks what is adsorbed. Each fragment is alone in its cell on a clean face, where a film that grows is crowded and rough. Energies are electronic, with no zero-point energy unless they say so. The slab is Mo50Si40, with its lowest 35 atoms held, in a cell of 1.68 nm² by 25 Å, with a dipole correction. Its k-mesh is 2×2 shifted for structures and 3×3 shifted for energies, which are extrapolated from a Gaussian smearing of 0.2 eV. Each energy had a search for lower electronic states. rev-vdW-DF2's also tested for a magnet, and the other methods have spin only where it found one. Free molecules and solids were relaxed in rev-vdW-DF2 too, in cells and meshes of their own, and each method has one cutoff for them and the slab. Atoms count as bonded within 1.22 times the sum of their covalent radii plus 0.1 Å, and hollows of different stacking aren't told apart. Wavenumbers are with the slab held still, so by the reduced mass the stretch of a bond to one of its atoms is too low, by up to about half where that atom is much the lighter.", "search": "The learned potential PET-MAD relaxed 112 starts, which were made by docking it at random sites. It then tried 96 changes to the lowest. Another learned potential relaxed 144 more starts. DFT relaxed 5 of the proposed structures.", "known_errors": ["Against 9 binding energies of H, O and small molecules on Ru, Rh and Ir, derived from measurements, the mean absolute error was 0.33 eV (29% of the mean size) in rev-vdW-DF2, 0.49 (43%) in r²SCAN+rVV10, 0.33 (29%) in optB88-vdW and 0.29 (25%) in RPBE. In rev-vdW-DF2, all of them were too strong. RPBE's error is mostly that of NH₃ and two alkanes, which it binds too weakly or not at all. In rev-vdW-DF2, 7 differences between them of over 0.2 eV (0.61 on average) were 25% off, and 100% had the right sign. So rev-vdW-DF2 missed our pass mark (0.2 eV and 25%, with differences under 50% off and 85% right in sign). Trends between faces are barely tested. No measured case had a halogen, a precursor or a large ligand, or was on Mo or a compound.", "In all 26 whole reactions that were checked against tabulated enthalpies (of metal halides, carbonyls and RuO₄), all four methods put the way from the gaseous precursor to the film too far uphill, by a mean 1.6 to 1.9 eV a molecule (47% to 57% of the mean size). Their spread doesn't show this error, and how it's shared among the steps is unknown.", "A random 75 early fragments were searched again, about three times as hard and from another seed. In rev-vdW-DF2 that found a state over 0.1 eV lower (3% of a mean formation energy) in 6 of them, by at most 0.8 eV. The larger ones among them had had about 50 to 65 starts on PET-MAD, where later ones have 112."], "first_starts_that_became_something_else_on_PET-MAD": {"Mo(CH3NCH2)(N(CH3)2)2* + N(CH3)2*": 20, "Mo(N(CH3)2)3* + CH3NCH2*": 4, "Mo(N(CH3)2)3(CH3NCH)* + H*": 1, "Mo(CH3NCH2)(N(CH3)2)* + 2 N(CH3)2*": 1, "others": 1}, "formation_energy_eV": {"reaction": "Mo(solid) + 8 CH4(g) + 4 NH3(g) → Mo(CH3NCH2)(N(CH3)2)3* + 10.5 H2(g)", "rev-vdW-DF2": 6.77, "r²SCAN+rVV10": 7.63, "optB88-vdW": 6.48, "RPBE": 11.72, "range": "5.24 eV, 64% of their mean size (1.15 eV without RPBE)", "signs": "agree"}, "in_rev-vdW-DF2": {"bonded": "Mo to 1 Mo and 2 Si; C to 2 Mo; H to 1 Mo (×2); N to 1 Si; N to 1 Mo; C to 1 Mo", "bonds_to_the_slab_Å": {"Mo1–Si(s)": [2.43, 2.85], "Mo1–Mo(s)": [2.94], "C2–Mo(s)": [2.22, 2.48], "H4–Mo(s)": [1.97], "N23–Si(s)": [1.84], "N32–Mo(s)": [2.19], "C33–Mo(s)": [2.58], "H35–Mo(s)": [2.06]}, "own_bonds_Å": {"C2–H4": 1.17, "Mo1–N5": 2.02, "C2–N5": 1.46, "N5–C6": 1.47, "Mo1–N14": 1.98, "C10–N14": 1.45, "N14–C15": 1.45, "Mo1–N23": 2.46, "C19–N23": 1.48, "N23–C24": 1.48, "Mo1–N32": 2.17, "C28–N32": 1.48, "N32–C33": 1.45, "C33–H35": 1.15}, "bader_charge_e": -0.98, "bader_charges_e": {"Mo1": 1.35, "C2": -0.04, "N5": -1.03, "C6": 0.3, "C10": 0.33, "N14": -1.04, "C15": 0.33, "C19": 0.3, "N23": -1.34, "C24": 0.31, "C28": 0.3, "N32": -1.08, "C33": 0.23}, "work_function_eV": {"clean": 4.94, "with_it": 3.55}, "d_band_centre_of_the_bonded_atoms_when_clean_eV": -0.32, "largest_move_of_a_slab_atom_Å": 0.34, "poses_and_their_eV_above_it_on_the_structures_mesh": [["Mo to 1 Mo and 2 Si; C to 2 Mo; H to 1 Mo (×2); N to 1 Si; N to 1 Mo; C to 1 Mo", 0.0], ["Mo to 3 Mo and 3 Si; C to 2 Mo; H to 1 Mo; N to 1 Mo; N to 2 Mo; N to 1 Si", 0.03], ["Mo to 1 Mo and 2 Si; C to 2 Mo; H to 1 Mo; N to 1 Si (×2)", 0.13], ["Mo to 1 Mo and 2 Si; C to 2 Mo; H to 1 Mo; N to 1 Si (×3)", 0.14], ["Mo to 1 Mo and 2 Si; C to 2 Mo; H to 1 Mo; N to 1 Si (×2)", 0.16]], "structure_Å": "Mo1 0.00 0.00 1.55; C2 3.15 -0.13 0.99; H3 3.75 0.52 1.65; H4 3.85 -1.07 1.03; N5 1.93 -0.56 1.68; C6 2.25 -1.40 2.84; H7 1.34 -1.72 3.36; H8 2.80 -2.31 2.52; H9 2.88 -0.85 3.55; C10 -2.35 0.59 3.51; H11 -2.47 1.58 3.99; H12 -2.79 -0.16 4.20; H13 -2.94 0.60 2.58; N14 -0.95 0.33 3.26; C15 -0.20 0.35 4.51; H16 0.88 0.27 4.34; H17 -0.39 1.29 5.07; H18 -0.50 -0.48 5.16; C19 -0.30 3.21 2.52; H20 -1.25 3.10 1.99; H21 -0.45 2.97 3.59; H22 0.03 4.26 2.45; N23 0.73 2.31 1.95; C24 1.95 2.48 2.77; H25 1.73 2.19 3.81; H26 2.27 3.54 2.78; H27 2.77 1.87 2.40; C28 -2.14 -2.26 2.23; H29 -2.58 -3.22 1.90; H30 -2.92 -1.50 2.14; H31 -1.84 -2.36 3.29; N32 -0.96 -1.94 1.40; C33 -0.08 -3.09 1.52; H34 0.93 -2.87 1.16; H35 -0.56 -4.00 1.03; H36 0.02 -3.47 2.56; Mo(s) -1.30 -1.38 -0.69; Si(s) 0.84 2.31 0.12; Si(s) -1.39 1.23 -0.01; Mo(s) 4.20 -1.35 -0.90; Mo(s) 2.92 0.99 -0.91; Mo(s) 0.01 -3.83 -0.94"}, "run_times": ["a search for a fragment's poses with the learned potential PET-MAD (126 atoms): 1,757 s on 16 vCPUs (AMD EPYC).", "relaxations with a learned potential, and not DFT (126 atoms): 33 s on one shared H100.", "rev-vdW-DF2 relaxation of a slab, 6 runs (90 to 126 atoms): 49 to 1,968 s each on 16 vCPUs (AMD EPYC, Intel Xeon).", "rev-vdW-DF2 single point on a slab, with a search for lower electronic states, 4 runs (90 to 126 atoms): 79 to 1,056 s each on 16 vCPUs (AMD EPYC, Intel Xeon).", "r²SCAN+rVV10 single point on a slab, with a search for lower electronic states, 2 runs (90 to 126 atoms): 182 to 605 s each on 16 vCPUs (AMD EPYC).", "optB88-vdW single point on a slab, with a search for lower electronic states, 2 runs (90 to 126 atoms): 101 to 248 s each on 16 vCPUs (AMD EPYC, Intel Xeon).", "RPBE single point on a slab, with a search for lower electronic states, 2 runs (90 to 126 atoms): 86 to 125 s each on 16 vCPUs (AMD EPYC, Intel Xeon).", "rev-vdW-DF2 force constants of an adsorbate by finite differences in the DFT code, 6 runs (126 atoms): 1,187 to 3,038 s each on 16 vCPUs (AMD EPYC, Intel Xeon)."]}